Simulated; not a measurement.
{"material": "amorphous Si₇₇Zr₁₂Ba₁₁ oxynitride with 47% N", "family": "silicate glasses and oxynitrides", "design": {"base": "Si", "second": "Ba", "second_percent": 11, "third": "Zr", "third_percent": 12, "fourth": null, "fourth_percent": 0, "nitrogen": 47}, "nominal_atomic_percent": {"Ba": 4.35, "N": 28.43, "O": 32.05, "Si": 30.43, "Zr": 4.74}, "method": "One cell of this glass, which learned potentials quenched from the melt and DFT then relaxed. One cell's values scatter about the glass's. Springs kept the hot anions from pairing. So fast a quench leaves more disorder than a real glass has, and the composition may really crystallise or unmix. VASP then calculated the cells in r²SCAN+rVV10 at one k-point, without spin. A cell counts as relaxed if no force is over 0.15 eV/Å. A learned potential proposes how the ions follow a strain or a field, and directions in which it slides are pinned. That can leave one cell's modulus a fifth too high. The moduli are Voigt's averages, an upper bound. Neighbours are counted within 1.32 times the cation's usual distance to its three nearest anions, and their means are over the cations. The mean bond length averages each kind of bond's median. The formation energy is from the elements' crystals and molecules, whose runs had their own cutoff and k-meshes, with no correction. The electrons' responses are plain r²SCAN's. The spectrum is of independent electrons on a finer mesh, with the empty bands raised by HSE06's shift. Tauc's line is fitted where α is 30,000 to 200,000 per cm, and no gap is given where it ends well below the cells' lowest transitions. The index is at 633 nm, from ε∞ in a finite field, with that spectrum's dispersion.", "check_against_measurements": {"summary": "Against measurements on dense films and bulk glasses of oxides and oxynitrides, this method's mean error, and its root-mean-square error in a change, were: density 1% low and 5% (45 cases); Young's modulus 18% low and 21% (29 cases); index 1% high and 3% (34 cases); dielectric constant κ 3% low and 37% (76 cases); Tauc gap 13% low and 23% (31 cases, and 1 with no value). Over amorphous materials of all sorts, they were 1% high and 2% for 50 bond lengths, and 1% high and 13% for 53 coordination numbers. No formation energy or thermal conductivity was compared.", "properties": {"density": {"bar": "met", "least_change_taken_as_resolved": "12%"}, "Young's modulus": {"bar": "missed, with an error in a change of 21% (23% among films), against a bar of 11% and 64% for predicting no change", "least_change_taken_as_resolved": "26%"}, "refractive index": {"bar": "missed, with an error in a change of 4.1% among films, against a bar of 3.5% and 19% for predicting no change", "least_change_taken_as_resolved": "7%"}, "dielectric constant κ": {"bar": "missed, with an error in a change of 37% (45% among films), against a bar of 15% and 90% for predicting no change", "least_change_taken_as_resolved": "57%"}, "Tauc gap": {"bar": "missed, with an error in a change of 23%, against a bar of 9% and 39% for predicting no change", "least_change_taken_as_resolved": "26%"}, "mean bond length": {"bar": "missed, with an error in a change of 2.7% among films, against a bar of 2% and 22% for predicting no change", "least_change_taken_as_resolved": "4%"}, "mean coordination number": {"bar": "missed, with an error in a change of 13% (15% among films), against a bar of 10% and 69% for predicting no change", "least_change_taken_as_resolved": "17%"}}}, "atoms_in_the_cell": {"Ba": 4, "N": 28, "O": 32, "Si": 30, "Zr": 5}, "density_g_per_cm3": 3.597, "youngs_modulus_gpa": 125.583, "mean_coordination": 4.821, "mean_bond_length_angstrom": 2.028, "formation_energy_ev_per_atom": -2.139, "bulk_modulus_gpa": 88.7, "shear_modulus_gpa": 49.675, "failures": [], "structure_from_the_learned_potential": {"cubic_cell_side_angstrom": 10.848, "positions_angstrom": {"Ba": [[2.402, 5.426, 4.509], [2.891, 3.5, 9.225], [5.711, 2.992, 6.52], [8.497, 0.233, 4.458]], "N": [[7.035, 0.83, 9.048], [7.609, 10.187, 7.108], [1.926, 0.877, 4.843], [1.501, 3.718, 6.394], [10.047, 6.372, 10.014], [9.708, 9.068, 0.501], [7.062, 2.506, 0.531], [9.169, 2.954, 2.476], [1.366, 2.986, 3.084], [10.317, 2.431, 5.026], [6.543, 5.359, 7.771], [4.092, 9.634, 4.834], [3.491, 9.144, 9.562], [10.261, 9.309, 6.724], [6.81, 4.646, 2.188], [2.432, 0.725, 9.698], [6.119, 8.966, 9.207], [8.834, 8.376, 8.94], [5.148, 7.091, 3.37], [1.786, 9.516, 0.862], [5.299, 4.436, 10.317], [9.584, 4.631, 6.854], [2.701, 0.695, 1.997], [8.085, 4.094, 4.81], [3.149, 6.192, 1.925], [0.538, 6.497, 6.806], [8.193, 2.048, 6.769], [8.418, 7.318, 6.537]], "O": [[1.812, 9.187, 6.27], [4.086, 5.118, 6.727], [1.155, 4.774, 0.412], [4.931, 0.765, 10.516], [6.945, 10.398, 0.655], [10.244, 10.58, 2.523], [1.033, 1.283, 7.171], [0.302, 7.64, 4.586], [7.452, 6.432, 4.042], [8.924, 1.025, 0.511], [5.144, 4.475, 4.123], [6.544, 2.334, 3.536], [5.068, 7.502, 0.356], [3.888, 2.248, 3.986], [4.725, 6.701, 8.771], [1.85, 9.41, 3.535], [7.313, 7.809, 1.797], [0.362, 0.812, 0.32], [4.098, 8.992, 2.058], [10.562, 4.934, 3.859], [9.595, 3.683, 10.682], [6.642, 8.999, 4.268], [0.541, 4.417, 8.815], [0.719, 8.78, 9.385], [2.174, 7.005, 10.458], [4.736, 0.083, 7.968], [9.031, 8.397, 3.638], [5.291, 7.449, 6.082], [0.573, 6.967, 1.745], [4.69, 3.148, 1.699], [7.225, 6.467, 9.997], [9.702, 0.505, 8.625]], "Si": [[5.144, 8.392, 4.696], [1.79, 6.182, 1.006], [6.093, 5.661, 3.411], [9.048, 3.224, 5.959], [1.903, 0.428, 0.446], [2.079, 8.599, 10.316], [8.785, 2.622, 0.806], [0.459, 4.822, 7.163], [5.96, 3.788, 0.845], [8.293, 0.851, 7.899], [6.293, 10.32, 8.243], [7.518, 7.962, 3.357], [0.51, 8.067, 6.166], [5.064, 3.024, 3.254], [2.773, 9.846, 2.231], [6.595, 0.936, 10.7], [10.645, 3.32, 3.51], [2.387, 1.726, 3.383], [10.127, 8.055, 9.982], [8.707, 8.825, 7.273], [1.045, 2.171, 5.803], [10.693, 4.85, 10.253], [2.522, 10.069, 5.032], [4.313, 7.362, 1.878], [5.176, 6.196, 7.105], [7.751, 3.537, 3.251], [6.016, 5.571, 9.403], [3.934, 0.004, 9.437], [4.798, 8.102, 9.694], [9.999, 10.736, 0.924]], "Zr": [[8.546, 6.211, 8.247], [9.355, 6.006, 5.144], [7.492, 8.587, 10.828], [10.826, 8.57, 2.707], [0.515, 10.549, 8.058]]}}, "structure_relaxed_by_dft": {"cubic_cell_side_angstrom": 10.831, "positions_angstrom": {"Ba": [[2.406, 5.469, 4.495], [2.862, 3.49, 9.11], [5.69, 2.933, 6.5], [8.459, 0.249, 4.468]], "N": [[7.043, 0.825, 9.049], [7.604, 10.191, 7.089], [1.914, 0.898, 4.836], [1.5, 3.751, 6.375], [10.02, 6.363, 10.002], [9.694, 9.039, 0.512], [7.046, 2.495, 0.542], [9.15, 2.956, 2.47], [1.369, 3.01, 3.062], [10.308, 2.454, 5.021], [6.543, 5.34, 7.748], [4.092, 9.638, 4.833], [3.474, 9.13, 9.532], [10.251, 9.306, 6.722], [6.767, 4.64, 2.182], [2.416, 0.714, 9.692], [6.109, 8.948, 9.168], [8.805, 8.363, 8.927], [5.103, 7.085, 3.376], [1.777, 9.499, 0.869], [5.264, 4.397, 10.276], [9.578, 4.675, 6.817], [2.702, 0.701, 2.0], [8.065, 4.098, 4.804], [3.21, 6.109, 1.873], [0.637, 6.532, 6.85], [8.198, 2.075, 6.784], [8.402, 7.313, 6.53]], "O": [[1.809, 9.24, 6.293], [4.083, 5.064, 6.728], [1.161, 4.747, 0.391], [4.928, 0.758, 10.507], [6.927, 10.359, 0.672], [10.182, 10.532, 2.549], [1.079, 1.334, 7.188], [0.347, 7.651, 4.597], [7.388, 6.403, 4.048], [8.892, 1.008, 0.504], [5.113, 4.457, 4.119], [6.532, 2.326, 3.55], [5.073, 7.493, 0.333], [3.876, 2.231, 3.995], [4.72, 6.677, 8.745], [1.854, 9.407, 3.541], [7.282, 7.779, 1.805], [0.353, 0.83, 0.387], [4.091, 8.97, 2.032], [10.533, 4.955, 3.835], [9.578, 3.665, 10.656], [6.643, 8.974, 4.273], [0.516, 4.411, 8.786], [0.707, 8.78, 9.373], [2.175, 6.987, 10.429], [4.73, 0.107, 7.961], [9.039, 8.257, 3.664], [5.266, 7.42, 6.067], [0.641, 6.94, 1.77], [4.671, 3.118, 1.695], [7.209, 6.427, 9.993], [9.718, 0.482, 8.592]], "Si": [[5.13, 8.376, 4.69], [1.827, 6.136, 0.988], [6.033, 5.648, 3.396], [9.042, 3.249, 5.957], [1.895, 0.434, 0.459], [2.072, 8.582, 10.298], [8.768, 2.612, 0.804], [0.466, 4.863, 7.143], [5.93, 3.77, 0.832], [8.298, 0.859, 7.899], [6.287, 10.315, 8.227], [7.503, 7.929, 3.357], [0.529, 8.072, 6.182], [5.044, 3.003, 3.25], [2.781, 9.84, 2.232], [6.595, 0.924, 10.7], [10.629, 3.332, 3.497], [2.376, 1.741, 3.368], [10.101, 8.046, 9.965], [8.696, 8.823, 7.263], [1.049, 2.201, 5.804], [10.668, 4.842, 10.233], [2.52, 10.089, 5.031], [4.311, 7.343, 1.849], [5.168, 6.161, 7.087], [7.728, 3.538, 3.245], [6.002, 5.539, 9.384], [3.925, 0.006, 9.434], [4.785, 8.087, 9.653], [9.966, 10.705, 0.939]], "Zr": [[8.524, 6.191, 8.221], [9.29, 6.024, 5.078], [7.463, 8.554, 10.809], [0.003, 8.538, 2.717], [0.572, 10.543, 8.028]]}}, "run_times": ["melt and quench on the learned potential PET-MAD-S 1.6 (with VASP's single points, to correct its pressure), 6 runs (98 to 99 atoms): 5,404 to 7,502 s each on 4 vCPUs (AMD EPYC).", "r²SCAN+rVV10 relaxation in VASP, 6 runs (98 to 99 atoms): 355 to 1,471 s each on 16 vCPUs (AMD EPYC).", "r²SCAN response to a field in VASP, 4 runs (98 to 99 atoms): 1,247 to 1,582 s each on 16 vCPUs (AMD EPYC).", "r²SCAN+rVV10 force constants in VASP, 4 runs (98 to 99 atoms): 476 to 1,558 s each on 16 vCPUs (AMD EPYC).", "r²SCAN+rVV10 elastic constants in VASP, 6 runs (98 to 99 atoms): 792 to 1,248 s each on 16 vCPUs (AMD EPYC, Intel Xeon).", "HSE06 levels in VASP, 4 runs (98 to 99 atoms): 211 to 470 s each on 16 vCPUs (AMD EPYC).", "r²SCAN optical spectrum in VASP, 4 runs (98 to 99 atoms): 476 to 793 s each on 16 vCPUs (AMD EPYC).", "r²SCAN response to a field in VASP (again, by damped steps, as the Born charges had missed their sum rule) (99 atoms): 1,949 s on 16 vCPUs (AMD EPYC)."]}